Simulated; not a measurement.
{"formula": "SrRuO3", "space_group": "Pnma", "property": "dilute substitutional solute", "of": {"solute": "Ni"}, "method": {"name": "r²SCAN supercell, relaxed in a fixed cell and corrected for its strain", "program": "dft", "known_error": "In pure non-magnetic metals, plain r²SCAN missed 22 measured heats of solution by 0.13 eV on average and up to 0.5, 32 changes of volume by 0.6 Å³ and up to 3.8, with transition metals' the worst, and 18 bindings with a vacancy by 0.07 eV and up to 0.2, and all three heats at saturation were 0.3 to 0.7 eV too high; no compound was checked; no magnet was checked in this functional."}, "notes": ["Those differ slightly, which adds to the error of any difference between the runs, and can by itself fail a check.", "One atom of Ni took the place of one of Ru or Sr or O in a ferromagnetic supercell of 80 atoms that repeats every 11.1 Å, and the atoms were relaxed in the fixed cell. Each of four unlike sites was calculated.", "No site between the atoms was calculated. Each relaxation kept its starting symmetry, so a lower form with less would have been missed. Zero-point motion and the entropy of vibrations are left out.", "An element's sites are numbered in the order in which the structure lists them.", "The remaining notes are on the crystal's structure and ground state.", "Without a U, r²SCAN can turn an insulating oxide or halide with moments into a metal.", "r²SCAN can give a metal moments that are too large, or that the real one lacks, and can choose the wrong order."], "caution": "The crystal's structure or ground state is in some doubt; see the notes after the results.", "values": {"replaces": "Ru", "heat_of_solution_from_its_element_eV": -1.85, "chemical_potential_of_the_replaced_atom_for_that_heat_from_its_element_eV": -1.27, "heat_of_solution_at_saturation_eV": -0.11, "change_of_volume_Å3_per_solute_atom": -1.1, "solute_moment_μB": 1.6}, "structure": {"cell": {"a": 5.544, "b": 7.846, "c": 5.579}, "sites": [["Sr", "4c", 0.0231, 0.25, 0.4966], ["Ru", "4a", 0, 0, 0], ["O", "4c", 0.4957, 0.25, 0.5564], ["O", "8d", 0.2208, 0.5294, 0.721]], "relaxed_in": "r²SCAN", "starting_structure": "a calculated one from the Materials Project"}, "ground_state": {"method": "r²SCAN", "program": "dft", "energy_above_hull_meV_per_atom": 0, "magnetic_order": "ferromagnetic"}, "notes_on_the_results": {"notes": ["Its heat of solution on Ru is −1.85 eV, counted from ferromagnetic fcc Ni (space group Fm-3m), so dissolving it gives off heat. That is for the growth of the host that favours the solute most, with a chemical potential, counted from the element at 0 K, of −1.27 eV for Ru, in equilibrium with solid Sr₅Ru₄O₁₅ (structure by analogy). It would be 0.95 eV on Sr, 3.57 eV on O1 and 3.68 eV on O2, in the growth that favours each. So those differences aren't site preferences. In a growth in which the host is poorest in Ru, the Ni prefers the site of Ru to that of Sr by 2.80 eV. In a growth in which the host is poorest in Sr, the Ni prefers the site of Ru to that of Sr by 2.80 eV. In a growth in which the host is poorest in O, the Ni prefers the site of Ru to that of Sr by 2.75 eV. At saturation the heat on Ru is −0.11 eV, with chemical potentials, counted from the elements at 0 K, of −0.48 eV for Ni and 0.00 eV for Ru, in equilibrium with solid Sr₃NiRu₂O₉ from Alexandria. That heat depends on how stable solid Sr₃NiRu₂O₉ really is, for which only a predicted structure was used. With little or no cost even then, it may dissolve far beyond the dilute limit, or form a compound that isn't listed.", "Relaxing moves the nearest atoms: 6 O by 0.03 Å outwards on average. By the cell's stress and the host's bulk modulus, each atom of Ni would shrink the crystal by 1.1 Å³, or 9% of a mean atom's volume. The Ni has a moment of 1.65 μB, along the host's. It changes the crystal's net moment by +2.00 μB.", "With the Ni on O1, a check fails. Of the 35 atoms over 5.0 Å away, it moves 4 by more than the 0.5 Å that is allowed. The largest such move is O's 0.52 Å, so the supercell may be too small for it, or the crystal unstable. With the Ni on O2, a check fails. Of the 33 atoms over 5.0 Å away, it moves 4 by more than the 0.5 Å that is allowed. The largest such move is O's 0.52 Å, so the supercell may be too small for it, or the crystal unstable. That bears on no value, but does on any figure above for that site or pair.", "The remaining notes are on the crystal's structure and ground state.", "The ground state leaves out spin–orbit coupling, which is strong on Ru, and can change or remove the moments, and with them the order and any gap."]}, "run_times": {"this_property": ["Choice of a supercell: 3 s on 16 vCPUs (AMD EPYC).", "r²SCAN single point (20 atoms, 576 k-points, spin-polarised): 87 s on 4 vCPUs (Intel Xeon 6975P-C).", "r²SCAN single point, 13 runs (spin-polarised): from 32 s (20 atoms, 576 k-points) to 11 min (80 atoms, 144 k-points) on 16 vCPUs (AMD EPYC), summing to 52 min.", "r²SCAN single point (80 atoms, 144 k-points, spin-polarised): 6.5 min on 32 vCPUs (AMD EPYC).", "r²SCAN relaxation in a fixed cell, 9 runs (80 atoms, 16 k-points, spin-polarised): from 94 s (5 steps) to 5.3 min (13 steps) on 16 vCPUs (AMD EPYC), summing to 24 min.", "r²SCAN single point, 2 runs (80 atoms, 16 k-points, spin-polarised): 5.1 to 6.4 min each on 16 vCPUs (AMD EPYC).", "Together these used 27 vCPU-hours.", "Its runs, timed or not, include those on the perfect crystal, but not any shared ones behind its elements' energies and its competing phases."]}}